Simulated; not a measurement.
{"formula": "InSb", "space_group": "F-43m", "property": "a dopant's or impurity's charge states, levels and formation energy", "of": {"defect": "Gd on In's site"}, "series": ["Guests on In's site in InSb (F-43m)", "Gd on In's site in different crystals"], "results": {"r²SCAN+rVV10": {"method": {"name": "r²SCAN+rVV10 supercell at one k-point, searched from several starting structures in PBEsol, corrected for its size, and set against HSE06's band edges, with the energies of the states that are stable or nearly so from a larger supercell of 128 atoms at four k-points, with the 4f electrons of Gd held in the core, as many as Gd³⁺ has", "program": "VASP 6.6.1 for the supercells and the alignment of the band edges, and our DFT code for the host's permittivities, gap in HSE06 and competing phases, with our own scripts for the search, the relaxations and the size correction", "known_error": "As it's run here, against 16 measured levels of s and p elements on a site (12 in Si or Ge), this method was 0.09 eV off on average, or 7% of the gap (34% at worst), where guessing mid-gap is 31% off. That passed our mark. It gave no value for 2 more. For impurities of all sorts it missed our pass mark in Ge, since it lacked over a fifth of the levels and it often mistook the change from one guest to another: 29 levels were 24% of the gap off on average, and mostly too high. The tests of the method as it's run here weren't blind: the calculation, and our rules for which values count, were refined after results on those cases had been seen, though nothing was fitted to them. Any level at which the 4f shell of Gd gains or loses an electron is missing, and so is any charge that needs one. Formation energies were checked only for 8 interstitial 3d metals in Si, and were 0.43 eV (16%) from measured ones on average, and mostly too low.", "formation_energies": "They are VASP's, all lowered by 0.01 eV, which is our DFT code's difference from it on single points at a charge of 0, each with its own elements. That is because VASP's PAW files here are lighter."}, "values": {"host_band_gap_in_HSE06_eV": 0.36, "stable_charges": [0], "transition_levels": [], "formation_energy_with_fermi_level_at_valence_band_top_eV": {"0": 1.83}, "formation_energy_with_fermi_level_in_mid_gap_eV": 1.83, "growth_for_these_energies": {"favours_the_defect": "most", "chemical_potentials_from_elements_at_0_K_eV": {"Gd": -2.42, "In": 0.0}, "in_equilibrium_with": ["solid GdSb from the Materials Project"]}}, "bader_charges": {"method": "Bader's partition of r²SCAN+rVV10's density in our DFT code, on VASP's structures and spins, in units of e. They are usually much smaller than formal charges.", "by_the_cell's_charge": {"0": {"guest": 1.59, "atom_that_it_replaces": 0.53, "nearest_neighbours": [{"element": "Sb", "count": 4, "mean_charge": -0.82, "in_the_perfect_crystal": -0.53}]}}}, "second_code": {"method": "Our DFT code repeated the stable states in r²SCAN+rVV10 as single points on VASP's structures and spins, with its own PAW files and its own energies of the elements. It then searched each for a lower electronic state, with the spin free and the atoms held. The structures, the band edges, any change in a larger supercell and any hydrogen-like estimate are taken from the first calculation, so those aren't checked.", "formation_energy_from_the_elements_in_mid_gap": {"VASP_eV": -0.58, "dft_eV": -0.59, "difference_as_percent": -1.4}, "search_by_charge": {"0": "It found no state more than 0.05 eV lower."}}}, "HSE06": {"method": {"name": "HSE06 supercell at one k-point, with the atoms relaxed from where r²SCAN+rVV10 left them after a search in PBEsol, and corrected for its size, with r²SCAN+rVV10's changes of energy in a larger supercell of 128 atoms at four k-points, with the 4f electrons of Gd held in the core, as many as Gd³⁺ has", "program": "Our DFT code, after the semilocal runs in VASP 6.6.1, with our own scripts for the search, the relaxations and the size correction", "known_error": "As it's run here, against 18 measured levels of s and p elements on a site (13 in Si or Ge), this method was 0.08 eV off on average, or 9% of the gap (36% at worst), and mostly too high, where guessing mid-gap is 32% off. That passed our mark. For impurities of all sorts it missed our pass mark in Ge, since it lacked over a fifth of the levels and it often mistook the change from one guest to another: 30 levels were 24% of the gap off on average, and mostly too high. The tests of the method as it's run here weren't blind: the calculation, and our rules for which values count, were refined after results on those cases had been seen, though nothing was fitted to them. Any level at which the 4f shell of Gd gains or loses an electron is missing, and so is any charge that needs one."}, "values": {"host_band_gap_eV": 0.36, "stable_charges": [0], "transition_levels": []}}, "DD-RSH-CAM": {"method": {"name": "DD-RSH-CAM supercell at one k-point, with the atoms relaxed from where r²SCAN+rVV10 left them after a search in PBEsol, and corrected for its size, with r²SCAN+rVV10's changes of energy in a larger supercell of 128 atoms at four k-points, with the 4f electrons of Gd held in the core, as many as Gd³⁺ has", "program": "Our DFT code, after the semilocal runs in VASP 6.6.1, with our own scripts for the search, the relaxations and the size correction", "known_error": "As it's run here, against 16 measured levels of s and p elements on a site (13 in Si or Ge), this method was 0.10 eV off on average, or 10% of the gap (42% at worst), and mostly too high, where guessing mid-gap is 31% off. That passed our mark. It gave no value for 2 more. For impurities of all sorts it missed our pass mark in Ge, since it lacked over a fifth of the levels and it often mistook the change from one guest to another: 30 levels were 23% of the gap off on average, and mostly too high. The tests of the method as it's run here weren't blind: the calculation, and our rules for which values count, were refined after results on those cases had been seen, though nothing was fitted to them. Any level at which the 4f shell of Gd gains or loses an electron is missing, and so is any charge that needs one."}, "values": {"host_band_gap_eV": 0.44, "stable_charges": [0], "transition_levels": []}}}, "agreement": "The functionals r²SCAN+rVV10, HSE06 and DD-RSH-CAM agree that this defect stays neutral, with no donor or acceptor level. These results aren't independent: the hybrids start from r²SCAN+rVV10's structures and spins, or from each other's, and try no other charge, and r²SCAN+rVV10 takes HSE06's band edges.", "formation_energy_from_the_elements_in_mid_gap": {"about": "The guest comes from its element at 0 K, and any atom that it replaces returns to its own, so no compound limits their chemical potentials. The Fermi level is in the middle of HSE06's gap, and each method has its own lowest charge there. The elements have r²SCAN's structures and magnetic orders in each method, but for weak moments and moves worth under 0.05 eV, and any change that r²SCAN found in a larger supercell is added in each. Unless it's noted otherwise, the r²SCAN and rev-vdW-DF2 values are VASP's, shifted by our DFT code's difference from it on single points in r²SCAN. The HSE06 value comes from the same code and supercells as its levels, with no dispersion forces. The rev-vdW-DF2 value comes from single points in VASP on r²SCAN's structures and spins, at each charge within 0.5 eV of the lowest in r²SCAN. HSE06's and rev-vdW-DF2's formation energies haven't been checked against measurements. The 4f electrons of Gd are held in the core, in the metal too, which may move all these values alike by some tenths of an eV.", "r²SCAN+rVV10": {"program": "VASP, shifted towards our DFT code", "charge": 0, "energy_eV": -0.59}, "HSE06": {"program": "our DFT code", "charge": 0, "energy_eV": -0.58, "by_charge_with_fermi_level_at_valence_band_top_eV": {"0": -0.58}}, "rev-vdW-DF2": {"program": "VASP, shifted towards our DFT code", "charge": 0, "energy_eV": -0.36}, "agreement": {"on_the_sign": "they agree", "spread_eV": 0.23, "spread_as_percent_of_the_mean_size": 45}}, "explaining_quantities": {"about": "These are for the first supercell, and the charges that came out stable, except those whose energy is only an estimate. Each functional relaxes from the last one's structure, and stops once it's predicted to gain under 8 meV more (16 in r²SCAN, after its first step), so distances may be a few hundredths of an Å off its own minimum, or still the last one's. One k-point can split bonds that should be equal, by as much as 6% for a soft centre in a narrow gap, and so a splitting of that size doesn't show a real distortion. A guest's move off its site may be false too. Orbitals are Kohn–Sham ones at the supercell's one k-point, which misses the band edges, and count from that functional's own valence-band top with no correction for the cell's charge, so they aren't transition levels. The nearest atoms needn't all be bonded.", "host_band_edges_on_r²SCAN+rVV10's_structure_with_the_mean_potentials_aligned": {"r²SCAN+rVV10": {"valence_band_top_eV": 0.0, "conduction_band_bottom_eV": 0.11}, "HSE06": {"valence_band_top_eV": -0.2, "conduction_band_bottom_eV": 0.16}}, "host_static_permittivity_in_HSE06_principal_values": [16.0, 16.0, 16.0], "r²SCAN+rVV10": {"moments_and_shares": "within VASP's atomic spheres", "nearest_atoms_of_the_replaced_atom_Å": {"Sb": [2.82, 2.82, 2.82, 2.82]}, "by_charge": {"0": {"nearest_atoms_Å": {"Sb": [2.96, 2.96, 2.98, 2.99]}, "guest_off_its_site_Å": 0.21, "largest_move_of_a_host_atom_Å": 0.25, "the_cell's_moment_μB": 0, "highest_filled_orbital": {"eV": -0.16, "percent_on_the_guest": 5}, "lowest_empty_orbital": {"eV": 1.22, "percent_on_the_guest": 3}}}}, "HSE06": {"moments_and_shares": "Hirshfeld's and Voronoi's, in our DFT code", "nearest_atoms_of_the_replaced_atom_Å": {"Sb": [2.82, 2.82, 2.82, 2.82]}, "by_charge": {"0": {"no_atom_moved_in_this_functional": true, "nearest_atoms_Å": {"Sb": [2.96, 2.96, 2.98, 2.99]}, "guest_off_its_site_Å": 0.21, "largest_move_of_a_host_atom_Å": 0.25, "the_cell's_moment_μB": 0, "highest_filled_orbital": {"eV": -0.22, "percent_on_the_guest": 3}, "lowest_empty_orbital": {"eV": 1.58, "percent_on_the_guest": 2}}}}, "DD-RSH-CAM": {"moments_and_shares": "Hirshfeld's and Voronoi's, in our DFT code", "nearest_atoms_of_the_replaced_atom_Å": {"Sb": [2.82, 2.82, 2.82, 2.82]}, "by_charge": {"0": {"no_atom_moved_in_this_functional": true, "nearest_atoms_Å": {"Sb": [2.96, 2.96, 2.98, 2.99]}, "guest_off_its_site_Å": 0.21, "largest_move_of_a_host_atom_Å": 0.25, "the_cell's_moment_μB": 0, "highest_filled_orbital": {"eV": -0.2, "percent_on_the_guest": 3}, "lowest_empty_orbital": {"eV": 1.59, "percent_on_the_guest": 2}}}}}, "structure": {"host": {"relaxed_in": "r²SCAN+rVV10", "relaxed_by": "our DFT code", "cell": {"a": 6.521}, "sites": [["In", "4a", 0, 0, 0], ["Sb", "4c", 0.25, 0.25, 0.25]], "starting_structure": "a measured one from the Crystallography Open Database"}, "defect_in_r²SCAN+rVV10": {"supercell_vectors_Å": [[9.781, 0.0, -9.781], [0.0, 9.781, -9.781], [9.781, 9.781, 0.0]], "the_16_nearest_atoms_from_the_guest_by_charge_Å": {"0": [["Sb", -1.74, -1.56, 1.82], ["Sb", 1.82, -1.56, -1.74], ["Sb", -1.63, 1.9, -1.62], ["Sb", 1.66, 1.86, 1.65], ["In", -3.27, -3.1, 0.04], ["In", 0.05, -3.1, -3.27], ["In", 0.04, -3.09, 3.35], ["In", 3.35, -3.1, 0.04], ["In", -3.24, 0.24, -3.24], ["In", 3.29, 0.25, 3.29], ["In", 3.34, 0.24, -3.26], ["In", -3.27, 0.24, 3.33], ["In", 0.04, 3.48, -3.23], ["In", -3.24, 3.48, 0.04], ["In", 0.04, 3.46, 3.29], ["In", 3.29, 3.47, 0.03]]}}}, "notes": {"on all the methods": ["Charges from +2 to −2 were calculated, in a supercell of 54 atoms whose images lie 13.8 Å apart. There, at one mean-value k-point, away from Γ, VASP relaxed 18 defect structures with PBEsol, and then, with r²SCAN+rVV10, the best at each charge that the defect held. A relaxation stops, often at its first step in the second functional, once it is predicted to gain under 4 meV more in the first or 8 meV in the second (16 after its first step), and that gain is counted. One that runs out of steps may have up to 50 meV left. The size correction (after Kumagai and Oba) uses a static permittivity of 16.0, from our DFT code's perturbation theory with HSE06. That permittivity may not be converged. Of the structures in PBEsol, 4 began from random distortions, at a charge of 0. Where PBEsol left other forms near the best there, the lowest few were relaxed in r²SCAN+rVV10 too. That stage found no clearly lower state that is counted.", "At a charge of 0, it has 4 Sb at 2.96 to 2.99 Å, where In had 4 Sb at 2.82 Å.", "The 4f electrons of Gd are held in the core, so any band edge, level or trapping that they would bring is left out.", "An electron that might trap itself beside it wasn't sought.", "Only the nearest neighbours are listed, so longer bonds may be left out.", "Every value leaves out spin–orbit coupling.", "The host was relaxed with its symmetry kept. On a coarser k-mesh that both codes took, VASP's gap with the supercell's PAW files differs from our DFT code's in HSE06 by +0.021 eV (+5.8%), and in DD-RSH-CAM by +0.098 eV (+22.5%). The conduction-band bottom is set by our DFT code's gap, so depths below it from VASP's cells would change by as much against VASP's own.", "DD-RSH-CAM's share of exact exchange comes from the electronic permittivity in HSE06, since r²SCAN nearly closes the gap, and wasn't made self-consistent. Fitted to the screening in the random-phase approximation on r²SCAN's bands, its inverse range is 1.12 Å⁻¹.", "Spin–orbit coupling closes the host's gap in r²SCAN, or nearly does, and may invert its bands, so that gap's change may understate how far the edges move.", "The search can still miss a lower structure. In 91 settled defects of a random sample, twelve further random starting structures at each charge that they held lowered the least energy at some Fermi level by over 0.1 eV in 11, in r²SCAN's first supercell. The median of those falls was 0.4 eV (17% of the gap), and the largest 1.9 eV. Counting unstable charges too, 27 of 424 states fell by over 0.1 eV. This record's values include no such further random structures.", "To scale any error here, 0.1 eV is 28% of this crystal's gap in HSE06. The tests and other runs of ours that the methods' notes cite mostly used earlier builds of the programs."], "on r²SCAN+rVV10": ["Aligned by the mean electrostatic potential, HSE06's valence-band top lies 0.20 eV below r²SCAN+rVV10's, and its conduction-band bottom 0.05 eV above r²SCAN+rVV10's, whose gap is 0.11 eV with the supercell's settings. Spin–orbit coupling is left out, and may narrow that gap by up to a few tenths of an eV. Unless it is said below, a deep level stays put while those edges move, so its depth changes by that edge's shift.", "With r²SCAN+rVV10, VASP also relaxed the states that are stable or nearly so in a larger supercell, of 128 atoms whose images lie 18.4 Å apart, and corrected them likewise. That changed their energies by +0.01 eV at 0. In that cell they and the perfect crystal were last relaxed with four k-points in place of one, which by itself changed their energies by up to 0.01 eV. The results include those changes, while the structures are the first cell's. Any other charge takes the change of the nearest one that was repeated. Counting from the valence-band top, the first cell alone gave no level in the gap.", "The defect is neutral at every Fermi level, with no level in the gap.", "The chemical potentials rest on energies at 0 K in r²SCAN+rVV10, by our DFT code, of the elements, the host and any competing phases, each relaxed within its symmetry and searched for lower magnetic states in small cells. Those phases were picked from lists of known and predicted crystals by earlier calculations and learned potentials' estimates, so one may have been missed. Unmeasured cells that seem to be only the host with a little of the guest weren't counted.", "The formation energy depends only on the difference between the two chemical potentials, and other pairs may give the same.", "In our DFT code's runs too the 4f electrons of Gd were held in the core, which can put a potential that is counted from the metal some tenths of an eV off."], "on HSE06": ["Our DFT code then relaxed the perfect cell and one of the defect's structures in HSE06, on the same lattice but without dispersion forces. The perfect cell's atoms hardly moved. The valence-band top is the perfect cell's highest level, moved by HSE06's step from its k-point to the true top, and the gap of 0.4 eV is HSE06's by our DFT code. Spin–orbit coupling is left out, and may narrow that gap by up to a few tenths of an eV.", "At each structure's end our DFT code searched for a lower electronic state, with the net spin free. The atoms were held in that search, so it can miss a state that is lower only once they have moved. For the states that count it found none more than 0.03 eV lower.", "With r²SCAN+rVV10, VASP also relaxed the states that are stable or nearly so in a larger supercell, of 128 atoms whose images lie 18.4 Å apart, and corrected them likewise. That changed their energies by +0.01 eV at 0. In that cell they and the perfect crystal were last relaxed with four k-points in place of one, which by itself changed their energies by up to 0.01 eV. HSE06 wasn't run in that cell, and its energies at those charges are given the same changes. Any other charge takes the change of the nearest one that was repeated.", "The defect is neutral at every Fermi level, with no level found in the gap. No positive state was found to be stable in the gap. No negative state was found to be stable in the gap.", "Counting from the valence-band top, the study from r²SCAN+rVV10's energies, in the same gap, has no level in the gap.", "The defect's own relaxation in HSE06 gained 0.00 eV at 0."], "on DD-RSH-CAM": ["Our DFT code then relaxed the perfect cell and one of the defect's structures in DD-RSH-CAM, on the same lattice but without dispersion forces. The perfect cell's atoms hardly moved. The valence-band top is the perfect cell's highest level, moved by DD-RSH-CAM's step from its k-point to the true top, and the gap of 0.4 eV is DD-RSH-CAM's by our DFT code. Spin–orbit coupling is left out, and may narrow that gap by up to a few tenths of an eV. DD-RSH-CAM's share of exact exchange falls from 100% at short range to 7% at long range, which is the inverse of the crystal's electronic permittivity, and is half way between at 0.4 Å.", "At each structure's end our DFT code searched for a lower electronic state, with the net spin free. The atoms were held in that search, so it can miss a state that is lower only once they have moved. For the states that count it found none more than 0.03 eV lower.", "With r²SCAN+rVV10, VASP also relaxed the states that are stable or nearly so in a larger supercell, of 128 atoms whose images lie 18.4 Å apart, and corrected them likewise. That changed their energies by +0.01 eV at 0. In that cell they and the perfect crystal were last relaxed with four k-points in place of one, which by itself changed their energies by up to 0.01 eV. DD-RSH-CAM wasn't run in that cell, and its energies at those charges are given the same changes. Any other charge takes the change of the nearest one that was repeated.", "The defect is neutral at every Fermi level, with no level found in the gap. No positive state was found to be stable in the gap. No negative state was found to be stable in the gap.", "Counting from the valence-band top, the study from r²SCAN+rVV10's energies, in HSE06's gap of 0.4 eV, has no level in the gap.", "The defect's own relaxation in DD-RSH-CAM gained 0.00 eV at 0."]}, "run_times": ["HSE06 single point, with a search for lower states, in our DFT code (54 atoms): 574 s on 8 vCPUs (Intel Xeon).", "HSE06 relaxation, with a search for lower states, in our DFT code, 2 runs (54 atoms): 591 to 855 s each on 8 vCPUs (Intel Xeon).", "HSE06 band edges of the host in our DFT code (2 atoms): 10 s on 16 vCPUs (Intel Xeon).", "DD-RSH-CAM single point, with a search for lower states, in our DFT code (54 atoms): 736 s on 8 vCPUs (Intel Xeon).", "DD-RSH-CAM relaxation, with a search for lower states, in our DFT code, 2 runs (54 atoms): 210 to 517 s each on 8 vCPUs (AMD EPYC).", "DD-RSH-CAM band edges of the host in our DFT code (2 atoms): 12 s on 16 vCPUs (Intel Xeon).", "HSE06 single point of a reference in our DFT code, 2 runs (1 to 2 atoms): 19 to 26 s each on 8 vCPUs (AMD EPYC).", "r²SCAN+rVV10 single point, with a search for lower states, in our DFT code, 2 runs (54 atoms): 98 to 141 s each on 8 vCPUs (AMD EPYC, Intel Xeon).", "r²SCAN+rVV10 single point of a reference in our DFT code, 2 runs (1 to 2 atoms): 5 to 6 s each on 8 vCPUs (AMD EPYC)."]}